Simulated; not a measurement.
{"formula": "Rb3Ba2NpS6", "space_group": "C2/m", "property": "effective masses", "method": {"name": "r²SCAN+rVV10 without spin–orbit coupling or phonons, as the bare bands' conductivity masses, averaged over each edge's carriers at 300 K", "program": "The DFT code and BoltzTraP2 26.3.1"}, "notes": ["A carrier's mass is the harmonic mean over directions.", "The distance to the next band is the least at one k-point, among the states within 0.1 eV of the edge.", "The moments are held in their order, which a real crystal may have lost at 300 K. Another order, even of nearly the same energy, can halve or double a heavy mass.", "Values are capped at 50 mₑ. A heavier mass is only rough, and the interpolation's noise can make it far too light.", "In reality an actinide's 5f bands are much changed by spin–orbit coupling and by correlation, which are left out, so the figures for any edge that is made of them are only a rough guide.", "The remaining notes are on the crystal's structure and ground state.", "A partly filled 5f shell has several states in r²SCAN, and a calculation can end in one that is up to 0.1 eV per atom above the lowest, with another gap and another ranking of the magnetic orders.", "The ground state's moments on neptunium are the spins alone, without the orbital moments that spin–orbit coupling brings. The real moments on neptunium, and their order, may be quite different, or they may vanish.", "r²SCAN puts the filled 5f levels of neptunium too high and the empty ones too low, so the real gap may be much wider than r²SCAN's.", "r²SCAN+rVV10 can choose the wrong magnetic order, or give one to a crystal that really has none."], "caution": "Some of these results are doubtful; see the notes after them.", "values": {"electron_mass_mₑ": 3.8, "electron_masses_by_direction_mₑ": {"at 11° from a": 1.5, "at 11° from the normal to the ab plane": 9.2, "along b": "over 50"}, "electron_density_of_states_mass_mₑ": 4.2, "effective_density_of_conduction_states_at_300_K_per_cm3": 2.1e+20, "distance_to_the_next_conduction_band_of_its_spin_eV": 0.01, "hole_mass_mₑ": 7.1, "hole_masses_by_direction_mₑ": {"at 2° from a": 3.0, "at 2° from the normal to the ab plane": 12, "along b": "over 50"}, "hole_density_of_states_mass_mₑ": 5.3, "effective_density_of_valence_states_at_300_K_per_cm3": 3e+20, "distance_to_the_next_valence_band_of_its_spin_eV": 0.25}, "structure": {"cell": {"a": 7.627, "b": 13.172, "c": 7.959, "beta": 108.77}, "sites": [["Rb", "2a", 0, 0, 0], ["Rb", "4g", 0, 0.3272, 0], ["Ba", "4h", 0, 0.1665, 0.5], ["Np", "2d", 0, 0.5, 0.5], ["S", "4i", 0.2851, 0, 0.7025], ["S", "8j", 0.2115, 0.3565, 0.7032]], "relaxed_in": "r²SCAN+rVV10", "starting_structure": "a calculated one from the Alexandria database"}, "ground_state": {"method": "r²SCAN+rVV10", "program": "dft", "energy_above_hull_meV_per_atom": 17, "magnetic_order": "antiferromagnetic", "kind_of_order_is_decided_in_this_method": false}, "notes_on_the_results": {"notes": ["Electrons: 1.49 mₑ at 11° from a, 9.22 at 11° from the normal to the ab plane and over 59 along b, with a harmonic mean of 3.77. Their density-of-states mass, with all bands and valleys, is 4.19 mₑ. At the edge's own wavevector, the next band of its spin lies 0.15 eV higher. Among the states within 0.1 eV of the edge, that vertical distance falls to about 0.01 eV.", "Holes: 3.00 mₑ at 2° from a, 11.7 at 2° from the normal to the ab plane and 550 along b, with a harmonic mean of 7.14. Their density-of-states mass, with all bands and valleys, is 5.28 mₑ. At the edge's own wavevector, the next band of its spin lies 0.36 eV lower. Among the states within 0.1 eV of the edge, that vertical distance falls to about 0.25 eV.", "The gap of these bands, 0.74 eV, is well under HSE06's, 1.80, so their edges may be other states than the real ones, or have other shapes.", "The magnetic cell is twice as large as the crystal's primitive cell. That folds the bands, so the next band can be the same one, brought from another wavevector.", "The remaining notes are on the crystal's structure and ground state.", "The magnetic order is undecided, since the lowest states are too close to rank with confidence. The spins lie 7.6 Å or more apart and hardly couple, so they would be paramagnetic at all but the lowest temperatures.", "The gap depends on the order: in r²SCAN+rVV10 and on the same k-points, another state, with a net moment of 2.0 μB per formula unit, has a gap that is 0.07 eV narrower."], "on_the_method": {"known_error": "We have no test on magnets or on bands as narrow as its electrons' and holes', whose masses depend strongly on the functional, and whose real carriers often hop as small polarons."}}, "run_times": {"this_property": ["r²SCAN+rVV10 single point with band energies, 5 runs (24 atoms, 48 k-points, spin-polarised): from 1.7 min (bands at 32 k-points) to 8.3 min (bands at 320 k-points) on 16 vCPUs (Intel Xeon), summing to 23 min.", "BoltzTraP2, band interpolation and Boltzmann transport (24 atoms, 14 bands, 200 irreducible k-points): 5 s on 4 vCPUs (AMD EPYC).", "Together these used 6.1 vCPU-hours."]}}